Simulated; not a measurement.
{"formula": "SnSe", "space_group": "Cmcm", "property": "point defect", "of": {"defect": "interstitial Sn"}, "method": {"name": "DD-RSH-CAM supercell at one k-point, with the atoms held where r²SCAN+rVV10 left them after a search in PBEsol, and corrected for its size", "program": "VASP 6.6.1, with our DFT code for the band gap and the permittivities, and pydefect 0.10.1 for the correction", "known_error": "This sort of defect wasn't checked systematically, but donors' levels deeper than 0.1 eV were 0.4 eV from measured ones on average, and anion vacancies' 0.2 eV."}, "notes": ["Only the nearest neighbours are listed, so longer bonds may be left out.", "A shallow level's depth isn't the hybrid's own, since the model takes its mass and permittivity from the study in r²SCAN.", "The remaining notes are on the crystal's structure and ground state.", "A real form can lie above another if it is made at high pressure or temperature. DFT can also misrank two forms, as r²SCAN puts rutile above anatase, and hcp Co above bcc."], "caution": "Some of these results are doubtful; see the notes after them.", "values": {"host_band_gap_eV": 0.33, "stable_charges": [2, 1, 0], "further_charges_may_be_stable": true, "transition_levels": [{"charges": "+2/+1", "above_valence_band_eV": 0.33, "below_conduction_band_eV": 0.0, "kind": "shallow donor"}, {"charges": "+1/0", "above_valence_band_eV": 0.33, "below_conduction_band_eV": 0.0, "kind": "shallow donor"}]}, "structure": {"cell": {"a": 4.249, "b": 11.787, "c": 4.224}, "sites": [["Sn", "4c", 0, 0.1252, 0.25], ["Se", "4c", 0, 0.3547, 0.25]], "relaxed_in": "r²SCAN+rVV10", "starting_structure": "a measured one from the Crystallography Open Database"}, "ground_state": {"method": "r²SCAN+rVV10", "program": "our DFT code", "energy_above_hull_meV_per_atom": 20, "magnetic_order": "none"}, "notes_on_the_results": {"notes": ["By its imaginary polar vibration the perfect crystal would distort at 0 K, and these numbers are for the undistorted form.", "Charges from +4 to 0 were calculated, in a supercell of 48 atoms whose images lie 11.8 Å apart. There, at one mean-value k-point, away from Γ, VASP relaxed 22 defect structures with PBEsol, and then, with r²SCAN+rVV10, the best at each charge that the defect held. A relaxation stops, often at its first step in the second functional, once it is predicted to gain under 4 meV more in the first or 8 meV in the second, and that gain is counted. One that runs out of steps may have up to 50 meV left. The size correction (after Kumagai and Oba) uses a static permittivity taken as 21 to over 200 by axis. In our DFT code's perturbation theory with r²SCAN a polar vibration is imaginary, at 68i cm⁻¹, so the crystal has no static permittivity of its own, and that vibration is taken as real and very soft.", "VASP then ran DD-RSH-CAM on five of the defect's structures and on the perfect cell, with the atoms held. Those are the states that were stable in r²SCAN or might become so, and the hybrid hasn't tested any other charge. The valence-band top is the perfect cell's highest level, moved by r²SCAN's step from its k-point to the true top, and the gap of 0.3 eV is DD-RSH-CAM's by our DFT code. These values leave out spin–orbit coupling, which narrows the ground state's gap by 0.03 eV. DD-RSH-CAM's share of exact exchange falls from 100% at short range to 5% at long range, which is the inverse of the crystal's electronic permittivity, and is half way between at 0.4 Å.", "As the Fermi level rises through the gap, the defect's charge goes from +2 to +1, then 0. (+2/+1) is shallow: no deeper state of its electron was found, and a hydrogen-like model with a calculated band mass of 0.2 free-electron masses binds it by under 0.01 eV. (+1/0) is shallow: no deeper state of its electron was found, and a hydrogen-like model with a calculated band mass of 0.2 free-electron masses binds it by under 0.01 eV. No negative state was found to be stable in the gap.", "Counting from the valence-band top, the study from r²SCAN+rVV10's energies, in HSE06's gap of 0.5 eV, has (+2/+1) shallow, under 0.01 eV from the conduction-band bottom by a hydrogen-like model; (+1/0) shallow, under 0.01 eV from the conduction-band bottom by a hydrogen-like model.", "At a charge of +2, it has 3 Se at 2.75 to 2.85 Å and 2 Sn at 2.80 to 3.29 Å, and one Sn atom has moved 1.4 Å away from it.", "No run was made at a negative charge, since the search stops where PBEsol shows no level of the defect's own for more electrons, so such a state isn't ruled out.", "These further numbers aren't settled. Another state at a charge of +1 isn't counted, since some of the charge is in a band. If it is counted, then by DD-RSH-CAM's own states, at +3, +2, +1 and 0, (+2/+1) lies 0.50 eV inside the conduction band. The energy of so spread an electron depends on the cell. At its one k-point, the perfect crystal's lowest empty level lies 0.77 eV above the conduction-band bottom, and the electron gains up to 0.09 eV by exchange with itself.", "The remaining notes are on the crystal's structure and ground state.", "The crystal lies 20 meV per atom above another structure of this formula, one from the Materials Project in space group Pnma.", "In r²SCAN+rVV10, a gap as narrow as this crystal's is often half the real one, or less."]}, "run_times": {"this_property": ["Our DFT code, r²SCAN DFPT permittivity and Born charges with their ground state (4 atoms, 420 k-points, 990-point k-mesh for the density and further k-points of its own for the field's response): 55 s on 16 vCPUs (AMD EPYC).", "Our DFT code, RPA@r²SCAN dielectric matrix at one q-point with its ground state (4 atoms, 6 k-points, 949 empty bands, 150 eV screening cutoff): 12 s on 16 vCPUs (Intel Xeon).", "Our DFT code, DD-RSH-CAM single point (4 atoms, 189 k-points): 60 s on 16 vCPUs (Intel Xeon).", "Our DFT code, DD-RSH-CAM's screened stand-in single point with band energies, 3 runs (4 atoms, 189 k-points): from 48 s (bands at 8 k-points) to 70 s (bands at 9 k-points) on 16 vCPUs (AMD EPYC), summing to 3.1 min.", "Our DFT code, r²SCAN single point, 2 runs (4 atoms): 4 s (120 k-points) and 7 s (420 k-points) on 4 vCPUs (AMD EPYC).", "Our DFT code, r²SCAN single point with band energies, 4 runs (4 atoms): from 5 s (192 k-points, bands at 4 k-points) to 7 s (216 k-points, bands at 24 k-points) on 4 vCPUs, summing to 26 s.", "Our DFT code, HSE06 single point with band energies (4 atoms, 189 k-points, bands at 10 k-points): 85 s on 16 vCPUs (Intel Xeon).", "Our DFT code, r²SCAN DFPT Γ-point phonons, permittivity and Born charges with their ground state (4 atoms, 420 k-points, 990-point k-mesh for the density and further k-points of its own for the field's response): 53 s on 16 vCPUs (AMD EPYC).", "pydefect, finite-size charge corrections, 24 runs: 2 to 4 s each on 4 vCPUs, summing to 63 s.", "Its runs, timed or not, include those on the perfect crystal, and the semilocal search for the defect's structures."]}}